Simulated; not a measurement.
{"formula": "Er2SiO4S", "space_group": "Cmce", "property": "lattice thermal conductivity", "of": {"temperature_K": 300}, "method": {"name": "the phonons' Boltzmann equation with three-phonon, four-phonon and isotope scattering, and wave-like tunnelling between branches, on forces from r²SCAN", "program": "Our DFT code, phono3py 4.13 and FourPhonon 1.3, with our own scripts for the force constants", "known_error": "In our test of r²SCAN near 300 K on 44 crystals that are bonded in three dimensions, it lay typically 13% above single crystals' measured values and 50% above polycrystals', and one in ten was off by a factor of 2."}, "notes": ["The crystal is taken as perfectly ordered, and any mixing of its elements on one kind of site, as in a solid solution, would usually lower the conductivity, and greatly if their masses differ widely.", "The conductivity is a mean over directions, for the perfect lattice as it is at 0 K, whether or not that survives to this temperature.", "The force constants were fitted to the forces in 46 randomly displaced supercells, with Born charges found by perturbation theory in our DFT code with r²SCAN.", "The strongest bonds set the cubic forces' share, which says little of a loosely held atom.", "The carriers' medians are weighted by the heat that each mode carries, and that of the free path needn't be the product of the other two. These medians follow whichever modes still carry the heat, so more scattering can raise them.", "Branches are counted from the lowest at each wavevector.", "The phonons' mesh has 210 wavevectors, and a listed mode's share of the heat is that of all its equivalent wavevectors together. The modes nearest Γ also stand for the longer waves that the mesh misses, so their shares, and those of the lowest frequencies, depend on the mesh.", "Tunnelling between branches is in the conductivity, and is left out of the shares of the heat and of the medians.", "The 4f levels of Er, which scatter phonons and hold heat in a real crystal, are left out.", "An element's sites are numbered in the order in which the structure lists them.", "Wavevectors q are in the reciprocal axes of the conventional cell.", "Our tests of these vibrations against measurement had no crystal with a partly filled 4f shell in the core.", "The remaining notes are on the crystal's structure and ground state.", "Er is calculated as trivalent, with its 4f electrons held in the core, so their moment and levels are left out. Its PAW file is pslibrary's, regenerated with an added f projector that was set by agreement with VASP.", "The gap in r²SCAN is usually too narrow, but the 4f levels that are left out, above all Pr's and Tb's, can really lie inside a wide gap, and make the real one narrower still."], "values": {"conductivity_W_per_m_K": 3.4, "conductivity_by_axis_W_per_m_K": {"a": 3.5, "b": 3.0, "c": 3.8}, "isotopically_pure_conductivity_W_per_m_K": 3.4, "conductivity_in_100_nm_grains_W_per_m_K": 2.4, "conductivity_by_axis_within_one_100_nm_grain_W_per_m_K": {"a": 2.5, "b": 2.1, "c": 2.7}, "frequency_below_which_heat_is_carried_in_100_nm_grains_cm-1": {"50%": 61, "90%": 268}, "percent_of_heat_by_the_lowest_three_branches_in_100_nm_grains": 63, "lattice_thermal_diffusivity_mm2_per_s": 1.5, "isochoric_heat_capacity_MJ_per_m3_K": 2.24, "heat_carriers": {"median_free_path_nm": 36, "median_speed_km_per_s": 2.8, "median_lifetime_ps": 12, "percent_of_heat_capacity_that_carries_half_the_heat": 0.54}, "frequency_below_which_heat_is_carried_cm-1": {"50%": 53, "90%": 221}, "percent_of_heat_by_frequency_cm-1": {"0 to 50": 45, "50 to 100": 36, "100 to 150": 5, "150 to 200": 2, "200 to 250": 3, "250 to 300": 3, "300 to 350": 1, "over 350": 4}, "percent_of_heat_by_branch": {"1": 25, "2": 26, "3": 23, "4": 2, "5": 1, "6": 1, "7 to 96": 21}, "modes_that_carry_the_most_heat": [{"branch": 3, "at": "q = (0, 0, 1/7)", "equivalent_wavevectors": 2, "frequency_cm-1": 44, "speed_km_per_s": 5.9, "lifetime_ps": 23, "percent_of_heat": 4.0}, {"branch": 3, "at": "q = (1/5, 0, 1/7)", "equivalent_wavevectors": 4, "frequency_cm-1": 53, "speed_km_per_s": 5.3, "lifetime_ps": 15, "percent_of_heat": 3.6}, {"branch": 3, "at": "q = (1/5, 0, 0)", "equivalent_wavevectors": 2, "frequency_cm-1": 38, "speed_km_per_s": 5.7, "lifetime_ps": 24, "percent_of_heat": 3.3}, {"branch": 3, "at": "q = (0, 1/3, 0)", "equivalent_wavevectors": 2, "frequency_cm-1": 49, "speed_km_per_s": 5.1, "lifetime_ps": 17, "percent_of_heat": 3.1}, {"branch": 2, "at": "q = (0, 0, 1/7)", "equivalent_wavevectors": 2, "frequency_cm-1": 21, "speed_km_per_s": 3.0, "lifetime_ps": 66, "percent_of_heat": 3.0}, {"branch": 3, "at": "q = (1/5, 1/3, 0)", "equivalent_wavevectors": 4, "frequency_cm-1": 57, "speed_km_per_s": 4.4, "lifetime_ps": 14, "percent_of_heat": 2.9}, {"branch": 2, "at": "q = (1/5, 0, 0)", "equivalent_wavevectors": 2, "frequency_cm-1": 18, "speed_km_per_s": 2.9, "lifetime_ps": 78, "percent_of_heat": 2.8}, {"branch": 1, "at": "q = (1/5, 0, 1/7)", "equivalent_wavevectors": 4, "frequency_cm-1": 28, "speed_km_per_s": 2.9, "lifetime_ps": 39, "percent_of_heat": 2.7}], "heat_capacity_weighted_anharmonic_linewidth_percent_of_frequency": 2.3, "cubic_forces_at_classical_thermal_displacements_percent_of_harmonic": 13, "four_phonon_percent_of_heat_carrying_phonons_scattering": 5, "tunnelling_percent_of_conductivity": 12}, "structure": {"cell": {"a": 10.639, "b": 12.254, "c": 6.8}, "sites": [["Er", "8e", 0.25, 0.0604, 0.25], ["Er", "8f", 0, 0.1727, 0.5222], ["Si", "8e", 0.25, 0.3138, 0.25], ["O", "16g", 0.1268, 0.2359, 0.2632], ["O", "16g", 0.225, 0.1063, 0.5638], ["S", "8f", 0, 0.0083, 0.2462]], "relaxed_in": "r²SCAN", "starting_structure": "a calculated one from the Materials Project"}, "ground_state": {"method": "r²SCAN", "program": "our DFT code", "energy_above_hull_meV_per_atom": 3, "magnetic_order_without_4f_moments": "none"}, "notes_on_the_results": {"notes": ["The conductivity would be 5% higher without four-phonon scattering, and unchanged in the relaxation-time approximation.", "Our own correction for the longest sound waves, which phono3py's mesh samples poorly, gives 16% of the conductivity.", "The grains' walls are taken to scatter every phonon. The conductivity in grains includes 0.41 W/(m K) of tunnelling, which was calculated again with the walls' scattering added to the modes' widths. The values by axis within one grain include tunnelling.", "Tunnelling isn't calculated again for the mean values without four-phonon scattering and with one isotope of each element, but is held at 0.41 W/(m K).", "By the fitted force constants, the lowest optical mode at Γ is 61 cm⁻¹, with 88% of its kinetic energy on Er (85% on Er1); and the lowest mode of the waves that double the cell, at the zone-boundary point q = (1, 0, 0), is 55 cm⁻¹, with 85% of its kinetic energy on Er (80% on Er1). A mode can be low because its atoms are heavy, so these shares needn't show which atom is held most loosely.", "A separate calculation of its harmonic spectrum, by frozen waves, found no imaginary mode at its own wavevectors."]}, "run_times": {"this_property": ["Drawing of randomly displaced supercells: 2 s on 4 vCPUs (AMD EPYC).", "Our DFT code, r²SCAN single point, 50 runs: from 11 s (96 atoms, 2 k-points) to 73 s (160 atoms, 2×2×2 k-mesh) on 16 vCPUs (AMD EPYC), summing to 19 min.", "Our DFT code, r²SCAN DFPT permittivity and Born charges with their ground state (32 atoms, 24 k-points, 192-point k-mesh for the field's response in a reduced basis): 3.5 min on 16 vCPUs (AMD EPYC).", "phono3py and FourPhonon, phonon Boltzmann transport with three-phonon scattering and randomly sampled four-phonon processes, after a fit of force constants to given forces (32 atoms, 210 three-phonon q-points): 8.4 min on 16 vCPUs (AMD EPYC).", "Together these used 8.3 vCPU-hours."]}}